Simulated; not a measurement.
{"formula": "Si2(CN2)N2", "space_group": "Aea2", "property": "point defect", "of": {"defect": "Fe on C's site"}, "method": {"name": "r²SCAN supercell at one k-point, searched from several starting structures in PBEsol, corrected for its size, and set against HSE06's band edges", "program": "VASP 6.6.1, with our DFT code for the band edges and the permittivity, and pydefect 0.10.1 for the correction", "known_error": "Twenty-nine levels of Ti to Cu, nearly all in tetrahedral semiconductors, were 0.2 eV from measured ones on average, but both in gaps of over 3.5 eV were 0.8 too high; formation energies were 0.5 eV off for Schottky and Frenkel pairs, nearly all in halides, and a like calculation of neutral oxygen vacancies was 0.8 eV off. This method failed a later check on 3d metals on a host atom's site, though it would have passed without the cases in Ge. It missed 8 of 35 measured levels, and we allowed at most a fifth. With each missed one put at a band edge, it was off by 19% of the gap on average, and a guess of mid-gap by 23%. That leaves out 10 more, which it hadn't been run for. Of the 19 in hosts other than Ge it missed 1, and was off by 10%, against that guess's 24%."}, "notes": ["Charges from +2 to −4 were calculated, in a supercell of 84 atoms whose images lie 10.9 Å apart. There, at one mean-value k-point, away from Γ, VASP relaxed 47 defect structures with PBEsol, and then, with r²SCAN, the best at each charge that the defect held. A relaxation stops, often at its first step in the second functional, once it is predicted to gain under 4 meV more in the first or 8 meV in the second, and that gain is counted. One that runs out of steps may have up to 50 meV left. The size correction (after Kumagai and Oba) uses a static permittivity of 4.9 to 8.8 by axis.", "Only the nearest neighbours are listed, so longer bonds may be left out.", "The remaining notes are on the crystal's structure and ground state.", "The gap in r²SCAN is typically 20 to 30% too narrow, by our tests."], "caution": "Some of these results are doubtful; see the notes after them.", "values": {"stable_charges": null, "transition_levels": null, "formation_energy_with_fermi_level_at_valence_band_top_eV": null, "formation_energy_with_fermi_level_in_mid_gap_eV": null}, "structure": {"cell": {"a": 5.469, "b": 13.925, "c": 4.85}, "sites": [["Si", "8b", 0.0971, 0.2023, 0], ["C", "4a", 0, 0, 0.0489], ["N", "8b", 0.0286, 0.0856, 0.0551], ["N", "8b", 0.1257, 0.2281, 0.6543]], "relaxed_in": "r²SCAN", "starting_structure": "a calculated one from the Materials Project"}, "ground_state": {"method": "r²SCAN", "program": "our DFT code", "energy_above_hull_meV_per_atom": 85, "magnetic_order": "none"}, "notes_on_the_results": {"notes": ["The band edges are HSE06's, by our DFT code, 5.8 eV apart. Aligned by the mean electrostatic potential, HSE06's valence-band top lies 0.60 eV below r²SCAN's, and its conduction-band bottom 0.24 eV above r²SCAN's, whose gap is 4.93 eV with the supercell's settings. Unless it is said below, a deep level stays put while those edges move, so its depth changes by that edge's shift.", "The defect's levels aren't settled, since at a charge of +2 a run didn't finish or didn't settle.", "The study goes on without counting those runs of the defect, so none of the numbers below is settled. As the Fermi level rises through the gap, the defect's charge goes from +1 to 0, then −1, then −2, then −3. (+1/0) lies 1.30 eV above the valence-band top and 4.47 eV below the conduction-band bottom. (0/−1) lies 3.27 eV above the valence-band top and 2.51 eV below the conduction-band bottom. (−1/−2) lies 4.13 eV above the valence-band top and 1.64 eV below the conduction-band bottom. (−2/−3) lies 5.30 eV above the valence-band top and 0.47 eV below the conduction-band bottom.", "At a charge of −2, with two unpaired electrons and 88% of the atoms' spin on one Fe, it has 2 N at 1.68 to 1.73 Å and 1 C at 1.99 Å, where C had 2 N at 1.20 Å, and lies 1.2 Å off the site. At a charge of −3, with three unpaired electrons and 91% of the atoms' spin on one Fe, it has 2 N at 1.75 Å and 1 C at 1.99 Å, where C had 2 N at 1.20 Å, and lies 1.2 Å off the site, and 2 N atoms have moved 0.6 to 0.7 Å off their sites. At a charge of −1, with five unpaired electrons and 84% of the atoms' spin on one Fe, it has 2 N at 1.74 Å, where C had 2 N at 1.20 Å, and lies 1.0 Å off the site. At a charge of 0, with four unpaired electrons and 86% of the atoms' spin on one Fe, it has 2 N at 1.70 Å, where C had 2 N at 1.20 Å, and lies 1.1 Å off the site. At a charge of +1, with three unpaired electrons and 87% of the atoms' spin on one Fe, it has 2 N at 1.69 Å, where C had 2 N at 1.20 Å, and lies 1.1 Å off the site, and one N atom has moved 0.7 Å towards the defect's site.", "Formation energy, not settled: 4.33 eV with the Fermi level in mid-gap (3.03 eV at the valence-band top and −0.29 eV at the conduction-band bottom), with chemical potentials, counted from the elements at 0 K, of −0.30 eV for Fe and 0.00 eV for C, in equilibrium with elemental C and solid FeN from the Materials Project. By these energies the crystal can't form from N₂ at 1000 K and 1 bar (−1.03 eV for N), so, of the growths that its competing phases allow, the one that needs the least of that gas is taken, whether or not it is the best. Where the energy is below zero, the defect would form until it had moved the Fermi level. These energies put the crystal 82 meV per atom above its competing phases of other formulas, so it is taken as level with them, which narrows the chemical potentials' range or fixes them.", "At a charge of −1 the defect can capture a hole from the valence-band top, which frees 3.27 eV. Its luminescence isn't settled, since its levels aren't, so these numbers are only for information. The atoms then move, by 1.9 amu^½ Å in mass-weighted distance, and give 0.68 eV to phonons, so the emission peaks at 2.58 eV. Of that relaxation, 0.26 eV is the correction for the cell's size, mostly for the ions' polarisation beyond it. The motion and its forces are only those within the cell. By the forces that set off that motion, the phonons' mean energy is 97 meV, and so the Huang–Rhys factor is 7.0. That makes the band 0.61 eV wide at half its height in the cold, and 0.62 eV at 300 K. The two states' parabolas cross 2.4 eV up, which is the classical barrier to capture without light. Any error in HSE06's gap passes into these energies.", "At a charge of +2 at least one starting structure didn't settle, or rearranged the whole cell, and is left out. Where Fe has a partly filled d or f shell, its levels are less sure, since r²SCAN misplaces such a shell. The spin isn't settled, since with one unpaired electron the charge of +1 lies only about 0.05 eV higher than with three; and with two unpaired electrons the charge of 0 lies only about 0.12 eV higher than with four; and with three unpaired electrons the charge of −1 lies only about 0.07 eV higher than with five; and with four unpaired electrons the charge of −2 lies only about 0.08 eV higher than with two.", "No functional gave this defect settled charges or levels, so there are none to compare.", "Across a series of dopants on C's site in this crystal, r²SCAN, HSE06 and DD-RSH-CAM only partly agree on the trend of the levels that all three give as values. Among 9 dopants, 21 pairs of those levels have the same charges and lie at least 5% of the gap apart in some functional, and all three put 16 of these pairs in the same order. That leaves out any level that one of them doesn't settle, on which they may agree less. On whether a dopant can turn positive, negative, both or neither anywhere in the gap, they agree for 4 of the 6 whose stable charges all three give."]}, "run_times": {"this_property": ["Our DFT code, r²SCAN single point (14 atoms, 75 k-points): 8 s on 4 vCPUs (AMD EPYC).", "Our DFT code, HSE06 single point with band energies (14 atoms, 36 k-points, bands at 5 k-points): 26 s on 16 vCPUs (AMD EPYC).", "Our DFT code, r²SCAN single point with band energies (14 atoms, 144 k-points, bands at 4 k-points): 12 s on 4 vCPUs (AMD EPYC).", "Our DFT code, r²SCAN DFPT Γ-point phonons, permittivity and Born charges with their ground state (14 atoms, 75 k-points, further k-points of its own for the field's response): 12 s on 16 vCPUs (AMD EPYC).", "pydefect, finite-size charge corrections, 55 runs: 1 to 4 s each on 4 vCPUs, summing to 2.0 min.", "Its runs, timed or not, include those on the perfect crystal, and any on an element, but not those behind its hull of competing phases."]}}